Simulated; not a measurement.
{"formula": "RbI", "space_group": "Fm-3m", "property": "the gap in a hybrid whose share of exact exchange follows the crystal's screening", "method": {"name": "a dielectric-dependent hybrid, starting from the crystal as relaxed in r²SCAN+rVV10", "program": "dft", "run_in": "DD-r²SCANH with spin–orbit coupling", "in_general": "DD-r²SCANH is r²SCAN with a share 1/ε∞ of exact exchange at every range. Elements beyond Ni bring spin–orbit coupling, except beside some lanthanides. Zero-point motion, narrowing wide gaps by up to 1 eV, is omitted. Allowing for both, over 39 solids (Riemelmoser et al., 2026, Nat. Commun. 17, 8323) its mean error was 0.1 eV for gaps under 4.5 eV and 0.4 above. HSE06 rivals it only below 2 eV. The DFT code gives the permittivity and the levels, and our own scripts find the band edges among them.", "caveats": ["This hybrid has no fitted number, but its authors chose r²SCAN as its base by agreement with measured band gaps, and this crystal may have been among those compared."]}, "notes": ["That share is the inverse of the electronic permittivity, which by perturbation theory in r²SCAN is 2.70."], "structure": {"cell": {"a": 7.303}, "sites": [["Rb", "4a", 0, 0, 0], ["I", "4b", 0.5, 0.5, 0.5]], "relaxed_in": "r²SCAN+rVV10", "starting_structure": "a measured one from the Crystallography Open Database"}, "values": {"band_gap_by_DD-r²SCANH_in_eV": 6.24, "excess_of_the_least_direct_gap_over_the_band_gap_by_DD-r²SCANH_in_eV": 0, "electronic_permittivity_by_r²SCAN": 2.7}, "notes_on_the_results": {"notes": ["The DFT code calculated the crystal as relaxed in r²SCAN+rVV10, with no atom moved, in the dielectric-dependent hybrid DD-r²SCANH, which here is r²SCAN with 37.0% exact exchange at every range.", "Band gap in DD-r²SCANH, with spin–orbit coupling: 6.24 eV, direct, at Γ. Without the coupling the band gap is 6.60 eV."]}, "run_times": {"this_calculation": ["r²SCAN DFPT permittivity and Born charges with their ground state (2 atoms, 5×5×5 k-mesh, 6×6×6 k-mesh for the field's response in a reduced basis): 86 s on 4 vCPUs (Intel Xeon).", "r²SCAN-based global hybrid single point (2 atoms, 4×4×4 k-mesh): 27 s on 16 vCPUs (Intel Xeon).", "r²SCAN+SOC single point with band energies (2 atoms, 4×4×4 k-mesh, with a search for the band edges over many further k-points): 23 s on 4 vCPUs (Intel Xeon).", "r²SCAN-based global hybrid+SOC single point (2 atoms, 4×4×4 k-mesh): 15 s on 16 vCPUs (Intel Xeon).", "Together these used 18 vCPU-minutes."]}}